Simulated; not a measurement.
{"material": "amorphous SiO₂/largely crystalline HfO₂ with an oxide layer of 75% Th and 25% Mg", "family": "dipole layers between amorphous silica and largely crystalline hafnia", "design": {"dopant": "Th", "codopant": "Mg", "share": 25}, "added_cations_1e14_per_cm2": {"Mg": 1.81, "Th": 5.44}, "method": "Learned potentials made this structure. NEP89 quenched the two films, and PET-MAD relaxed them, and then, with every mass set to 25 u, melted the middle of the stack at 5000 K, held it at 3200 K for 4.5 ps, cooled it to 1400 K in 9 ps and then to 100 K, and relaxed it. r²SCAN at 500 eV (PAW, Γ point, dipole correction) then relaxed it for up to 12 steps, towards 0.12 eV/Å. Atoms tagged 0 stayed where the potentials put them, and those tagged 2 moved as one body. The undoped stacks' and crystalline oxides' values were calculated beforehand in the DFT code, with the same PAW files. A threshold shift is the vacuum step of a blank, which is the same stack with a layer of HfO₂, less this stack's.", "check_against_measurements": "This method missed its check: for six elements, differences between mean shifts were 0.32 V off, where 0.25 was allowed and predicting no change gives 0.44. That supports a large change's direction, and not its size. The other quantities are unchecked. No measured shift was compared for Th.", "limits": "There is no silicon channel, gate metal or fixed charge, and the layer was put at the interface by hand. The potentials have no explicit long-range electrostatics. PET-MAD's energies favour large dipoles more than r²SCAN's do, so it probably exaggerates differences between layers. The slab's free faces can set its gap. The melt's height is fixed by an assumed volume for each oxide, which the added thickness mostly repeats.", "note": "This is one small glass. Its step scatters from glass to glass by 0.6 to 1.2 V, depending on the layer, so only the mean of many is a prediction. A state's shares are as the DFT code divides it among the atoms, and another division would give other shares.", "zero_of_the_shifts": "The blank only adds HfO₂ to HfO₂, which should shift nothing, yet its vacuum step lies 0.26 ± 0.05 V from that of the stack with no layer, for an unknown cause. So the zero of these shifts is unsure by about that much, and those from the blank were mostly more negative than the measured ones.", "threshold_shift_of_all_cells_V": {"mean": -0.426, "standard_error": 0.066, "cells": 126, "mean_from_the_stack_with_no_layer": -0.151}, "r2SCAN": {"vacuum_step_hafnia_less_silica_eV": -0.971, "slab_gap_eV": 3.443, "highest_filled_state_shares": {"Si": 0.01, "O": 0.92, "Hf": 0.02, "Mg": 0.0, "Th": 0.05}, "lowest_empty_state_shares": {"Si": 0.0, "O": 0.42, "Hf": 0.56, "Mg": 0.0, "Th": 0.02}, "threshold_shift_V": -0.422, "largest_force_left_eV_per_angstrom": 0.093, "dopants": {"Mg": {"effective_coordination_number": 3.89, "oxygen_bond_angstrom": 2.024, "share_of_its_oxygens_on_Si": 0.75, "share_of_its_oxygens_on_Hf": 0.12}, "Th": {"effective_coordination_number": 5.8, "oxygen_bond_angstrom": 2.363, "share_of_its_oxygens_on_Si": 0.43, "share_of_its_oxygens_on_Hf": 0.6}}, "Si_O_Si_bridges": 40, "oxygens_on_one_Si": 16, "O_O_bonds": 0}, "structure_from_the_learned_potentials": {"cell_angstrom": [10.5, 10.5, 29.0], "elements": "Si O O O O O O O O O Si Si O Si O O O O O Si O O Si Si Si O O Si O O O O O Si Si Si Si O O O Si O Si O O Si O Si O O O O O O O Si Si O O Si O Si Si O O Si O O O O O Si Hf Hf O Hf Hf O O O Hf O Hf O O O O O O O O O O O Hf Hf O O O O O O O O O O O Hf O O O Hf O Hf Hf O Hf O O Hf O Hf Hf O O Hf O O Hf O O Hf Hf O Hf O O O Hf O Hf O O Hf O O Mg O O O Th O O O O O Th O O Th Mg Th O Th Th O", "tags": "0100100000001111101000011001101000111101010101101010101100100110000111101112121222122222222111221122211212211212121112121222111221112121111212211111111111111111111111", "positions_angstrom": [[1.001, 0.464, 6.077], [0.638, 9.117, 9.855], [0.733, 9.462, 5.451], [10.414, 1.648, 5.736], [2.697, 7.734, 10.673], [9.079, 9.995, 8.415], [3.467, 5.588, 7.29], [7.79, 6.24, 5.089], [2.524, 7.428, 5.464], [0.857, 7.606, 7.402], [3.625, 1.691, 6.541], [9.263, 5.832, 5.672], [4.769, 3.244, 14.029], [3.792, 8.91, 10.986], [4.604, 0.716, 13.655], [7.431, 6.814, 11.501], [1.291, 4.946, 12.619], [1.061, 4.887, 7.639], [9.291, 0.909, 11.917], [0.24, 6.236, 8.032], [2.949, 3.075, 7.028], [9.174, 3.035, 7.769], [0.988, 7.881, 5.8], [7.535, 5.154, 11.187], [3.134, 0.77, 12.956], [4.939, 6.402, 5.141], [7.831, 2.153, 5.711], [9.612, 1.901, 10.725], [0.379, 6.529, 9.637], [4.55, 7.909, 7.222], [4.569, 1.661, 10.067], [6.599, 3.22, 7.769], [0.977, 0.293, 7.683], [2.572, 4.368, 7.902], [9.936, 1.776, 17.196], [0.095, 10.304, 8.932], [10.368, 4.178, 12.431], [7.356, 9.058, 10.284], [10.41, 6.859, 5.08], [5.12, 8.249, 11.745], [3.802, 6.824, 6.256], [6.109, 4.571, 11.683], [9.294, 2.764, 6.145], [7.811, 4.77, 9.62], [5.089, 1.95, 5.873], [6.386, 7.86, 10.793], [2.903, 2.219, 12.158], [7.906, 3.385, 8.746], [10.49, 3.199, 11.142], [3.947, 0.714, 7.774], [3.074, 10.07, 11.843], [9.305, 6.053, 7.296], [8.234, 2.295, 9.944], [6.349, 5.993, 7.251], [0.095, 3.226, 17.652], [5.643, 1.805, 14.309], [7.565, 9.588, 8.745], [6.233, 4.165, 5.314], [0.479, 7.57, 12.097], [6.339, 5.727, 5.645], [6.504, 0.295, 8.519], [4.94, 0.508, 9.049], [1.033, 7.714, 10.605], [2.498, 0.951, 5.63], [7.126, 8.416, 7.726], [6.422, 2.822, 6.182], [9.533, 4.225, 5.42], [8.971, 5.059, 12.014], [5.74, 7.064, 9.536], [2.003, 0.516, 14.078], [4.45, 9.547, 9.651], [5.906, 7.376, 7.956], [10.137, 5.405, 18.46], [8.902, 8.239, 19.705], [5.748, 6.558, 18.857], [8.776, 7.077, 23.492], [5.23, 8.34, 19.704], [1.773, 8.331, 21.907], [5.166, 1.521, 19.198], [1.776, 0.356, 22.102], [3.525, 9.743, 22.391], [5.275, 8.331, 21.909], [4.6, 7.114, 15.184], [0.029, 5.927, 23.915], [3.525, 3.12, 23.862], [8.776, 5.604, 22.106], [0.026, 8.367, 23.864], [5.274, 3.08, 21.906], [7.022, 3.119, 23.862], [7.025, 8.369, 23.867], [3.527, 0.68, 23.916], [6.505, 7.272, 15.535], [3.328, 7.234, 19.493], [9.91, 3.313, 13.738], [3.526, 4.492, 22.391], [0.026, 9.742, 22.394], [9.115, 0.943, 18.281], [5.661, 1.748, 15.938], [0.026, 3.118, 23.86], [7.025, 0.68, 23.92], [1.776, 3.082, 21.906], [0.537, 8.526, 15.463], [7.347, 2.815, 18.502], [3.526, 5.929, 23.918], [3.565, 9.622, 20.265], [8.775, 8.331, 21.909], [5.278, 0.355, 22.102], [7.014, 4.882, 18.347], [8.457, 6.254, 19.248], [5.274, 5.606, 22.102], [1.6, 4.162, 15.244], [7.025, 9.742, 22.396], [2.158, 9.445, 17.937], [1.777, 7.076, 23.489], [3.55, 0.417, 18.561], [8.357, 8.778, 17.899], [1.717, 8.524, 19.687], [8.775, 0.355, 22.106], [8.557, 5.003, 17.016], [5.276, 1.827, 23.489], [6.75, 4.35, 20.309], [8.775, 1.827, 23.491], [5.275, 7.077, 23.492], [7.024, 5.93, 23.916], [5.171, 9.538, 18.111], [1.887, 9.994, 15.864], [0.325, 7.183, 19.169], [0.026, 0.679, 23.916], [1.777, 1.828, 23.489], [0.192, 4.39, 20.152], [10.476, 9.462, 20.269], [3.908, 5.554, 18.578], [7.024, 4.492, 22.391], [0.426, 5.912, 16.685], [0.027, 4.492, 22.39], [3.609, 6.08, 16.518], [3.118, 1.142, 16.719], [3.491, 4.399, 20.272], [6.547, 2.392, 20.224], [1.778, 5.606, 22.099], [10.015, 4.203, 15.62], [3.522, 8.37, 23.861], [8.775, 3.081, 21.907], [1.845, 3.308, 19.749], [2.809, 4.0, 9.482], [0.348, 0.764, 16.295], [9.176, 7.166, 12.668], [0.263, 1.179, 9.8], [8.78, 8.789, 13.738], [9.734, 6.039, 14.43], [9.061, 0.737, 14.074], [2.515, 4.133, 18.008], [7.046, 9.279, 20.215], [7.863, 10.191, 15.706], [7.095, 1.674, 13.676], [3.217, 8.508, 15.113], [8.649, 7.935, 15.758], [2.125, 1.44, 19.445], [3.838, 5.959, 13.698], [1.463, 6.572, 14.603], [2.661, 2.138, 10.119], [3.522, 3.321, 16.139], [8.965, 2.372, 15.973], [7.05, 0.479, 17.516], [3.915, 4.32, 12.169], [5.229, 4.312, 17.567]]}, "structure_after_r2SCAN": {"cell_angstrom": [10.5, 10.5, 29.0], "elements": "Si O O O O O O O O O Si Si O Si O O O O O Si O O Si Si Si O O Si O O O O O Si Si Si Si O O O Si O Si O O Si O Si O O O O O O O Si Si O O Si O Si Si O O Si O O O O O Si Hf Hf O Hf Hf O O O Hf O Hf O O O O O O O O O O O Hf Hf O O O O O O O O O O O Hf O O O Hf O Hf Hf O Hf O O Hf O Hf Hf O O Hf O O Hf O O Hf Hf O Hf O O O Hf O Hf O O Hf O O Mg O O O Th O O O O O Th O O Th Mg Th O Th Th O", "tags": "0100100000001111101000011001101000111101010101101010101100100110000111101112121222122222222111221122211212211212121112121222111221112121111212211111111111111111111111", "positions_angstrom": [[1.001, 0.464, 6.077], [0.639, 9.119, 9.834], [0.733, 9.462, 5.451], [10.414, 1.648, 5.736], [2.664, 7.707, 10.635], [9.079, 9.995, 8.415], [3.467, 5.588, 7.29], [7.79, 6.24, 5.089], [2.524, 7.428, 5.464], [0.857, 7.606, 7.402], [3.625, 1.691, 6.541], [9.263, 5.832, 5.672], [4.54, 3.317, 13.814], [3.725, 8.924, 10.938], [4.374, 0.775, 13.503], [7.332, 6.818, 11.469], [1.133, 4.978, 12.487], [1.061, 4.887, 7.639], [9.253, 0.844, 11.803], [0.24, 6.236, 8.032], [2.949, 3.075, 7.028], [9.174, 3.035, 7.769], [0.988, 7.881, 5.8], [7.407, 5.162, 11.124], [2.908, 0.811, 12.803], [4.939, 6.402, 5.141], [7.831, 2.153, 5.711], [9.573, 1.883, 10.661], [0.353, 6.528, 9.632], [4.55, 7.909, 7.222], [4.536, 1.656, 10.055], [6.599, 3.22, 7.769], [0.977, 0.293, 7.683], [2.572, 4.368, 7.902], [9.622, 1.808, 17.026], [0.091, 10.304, 8.927], [10.23, 4.182, 12.331], [7.329, 9.062, 10.28], [10.41, 6.859, 5.08], [5.053, 8.303, 11.735], [3.802, 6.824, 6.256], [5.955, 4.623, 11.546], [9.294, 2.764, 6.145], [7.771, 4.782, 9.572], [5.089, 1.95, 5.873], [6.32, 7.897, 10.786], [2.682, 2.228, 11.98], [7.906, 3.385, 8.746], [10.386, 3.219, 11.042], [3.947, 0.714, 7.774], [2.917, 10.074, 11.719], [9.305, 6.053, 7.296], [8.179, 2.262, 9.904], [6.349, 5.993, 7.251], [-0.176, 3.227, 17.511], [5.416, 1.897, 14.093], [7.565, 9.588, 8.745], [6.233, 4.165, 5.314], [0.406, 7.599, 12.07], [6.339, 5.727, 5.645], [6.504, 0.295, 8.519], [4.941, 0.508, 9.051], [0.998, 7.718, 10.595], [2.498, 0.951, 5.63], [7.126, 8.416, 7.726], [6.422, 2.822, 6.182], [9.533, 4.225, 5.42], [8.845, 5.058, 11.93], [5.688, 7.087, 9.528], [1.739, 0.566, 13.882], [4.426, 9.54, 9.617], [5.906, 7.376, 7.956], [9.747, 5.552, 18.297], [8.507, 8.377, 19.48], [5.348, 6.646, 18.639], [8.37, 7.195, 23.251], [4.835, 8.425, 19.472], [1.366, 8.449, 21.666], [4.885, 1.572, 18.98], [1.37, 0.474, 21.861], [3.119, 9.861, 22.15], [4.869, 8.449, 21.668], [4.347, 7.207, 14.981], [-0.378, 6.045, 23.674], [3.119, 3.238, 23.622], [8.369, 5.722, 21.865], [-0.381, 8.485, 23.623], [4.867, 3.198, 21.665], [6.615, 3.237, 23.621], [6.618, 8.487, 23.626], [3.12, 0.798, 23.675], [6.235, 7.274, 15.37], [2.915, 7.333, 19.232], [9.744, 3.311, 13.618], [3.119, 4.61, 22.15], [-0.381, 9.86, 22.153], [8.768, 0.99, 18.094], [5.412, 1.829, 15.722], [-0.38, 3.236, 23.619], [6.618, 0.798, 23.68], [1.37, 3.2, 21.665], [0.281, 8.556, 15.299], [7.019, 2.921, 18.302], [3.12, 6.047, 23.677], [3.186, 9.714, 20.035], [8.368, 8.449, 21.668], [4.871, 0.474, 21.861], [6.645, 4.992, 18.11], [8.044, 6.394, 19.034], [4.868, 5.724, 21.862], [1.334, 4.241, 15.086], [6.619, 9.86, 22.155], [1.806, 9.56, 17.729], [1.371, 7.194, 23.248], [3.226, 0.516, 18.355], [7.962, 8.873, 17.677], [1.327, 8.649, 19.462], [8.368, 0.473, 21.866], [8.244, 5.072, 16.834], [4.87, 1.945, 23.249], [6.336, 4.471, 20.066], [8.369, 1.945, 23.25], [4.868, 7.195, 23.251], [6.617, 6.048, 23.675], [4.805, 9.609, 17.874], [1.604, 10.047, 15.672], [-0.091, 7.333, 18.951], [-0.38, 0.797, 23.676], [1.37, 1.946, 23.248], [-0.193, 4.513, 19.938], [10.088, 9.596, 20.04], [3.521, 5.651, 18.337], [6.618, 4.611, 22.15], [0.141, 5.946, 16.568], [-0.38, 4.61, 22.149], [3.258, 6.19, 16.271], [2.826, 1.199, 16.501], [3.059, 4.528, 20.036], [6.234, 2.514, 20.009], [1.372, 5.724, 21.858], [9.753, 4.244, 15.49], [3.115, 8.488, 23.62], [8.368, 3.199, 21.666], [1.443, 3.396, 19.474], [2.799, 3.996, 9.478], [0.012, 0.802, 16.08], [9.057, 7.187, 12.553], [0.268, 1.194, 9.762], [8.55, 8.793, 13.573], [9.508, 6.058, 14.294], [8.801, 0.769, 13.935], [2.225, 4.156, 17.76], [6.643, 9.388, 19.984], [7.537, 10.22, 15.479], [6.862, 1.768, 13.448], [2.988, 8.627, 14.941], [8.369, 7.977, 15.585], [1.838, 1.54, 19.273], [3.601, 6.055, 13.506], [1.242, 6.609, 14.491], [2.596, 2.058, 9.99], [3.244, 3.368, 15.917], [8.652, 2.429, 15.821], [6.693, 0.556, 17.278], [3.695, 4.384, 11.962], [4.885, 4.409, 17.319]]}, "run_times": ["melt and quench of 2 cells with the learned potential PET-MAD, 64 runs (166 atoms): 3,061 to 6,061 s each on 4 vCPUs (AMD EPYC, Intel Xeon).", "r²SCAN relaxation, 127 runs (166 atoms): 162 to 914 s each on 16 vCPUs (AMD EPYC, Intel Xeon).", "HSE06 single point, 4 runs (166 atoms): 492 to 948 s each on 16 vCPUs (AMD EPYC, Intel Xeon)."]}